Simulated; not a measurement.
{"formula": "RbEu2I5", "space_group": "P2_1/c", "property": "effective masses", "method": {"name": "r²SCAN+rVV10 without spin–orbit coupling or phonons, as the bare bands' conductivity masses, averaged over each edge's carriers at 300 K", "program": "The DFT code and BoltzTraP2 26.3.1", "known_error": "We have no test on magnets or on bands as narrow as its holes', whose masses depend strongly on the functional, and whose real carriers often hop as small polarons."}, "notes": ["A carrier's mass is the harmonic mean over directions.", "The distance to the next band is the least at one k-point, among the states within 0.1 eV of the edge.", "A density-of-states mass is that of one band with both spins which would hold as many carriers.", "Spin–orbit coupling on its heavy atoms can change the masses markedly.", "Spin–orbit coupling splits a degenerate valence top, and can make the holes' density-of-states mass lighter.", "The moments are held in their order, which a real crystal may have lost at 300 K. Another order, even of nearly the same energy, can halve or double a heavy mass.", "Values are capped at 50 mₑ. A heavier mass is only rough, and the interpolation's noise can make it far too light.", "r²SCAN+rVV10 puts europium's filled 4f states too high, so the holes here may be theirs where a real crystal's aren't.", "Coordinates of k are in the reciprocal axes of the conventional cell.", "The remaining notes are on the crystal's structure and ground state.", "r²SCAN can make the volume of a compound of divalent Eu 5% too small.", "r²SCAN puts europium's filled 4f states too high, so the real gap may be much wider than r²SCAN's.", "With spin–orbit coupling a gap in r²SCAN+rVV10 is usually too narrow, so it needn't be nearer the real one than the gap without.", "r²SCAN+rVV10 can choose the wrong magnetic order, or give one to a crystal that really has none."], "caution": "Some of these results are doubtful; see the notes after them.", "values": {"electron_mass_mₑ": 1.5, "electron_masses_by_direction_mₑ": {"along b": 1.2, "at 13° from a": 1.7, "at 13° from the normal to the ab plane": 1.7}, "electron_density_of_states_mass_mₑ": 0.85, "effective_density_of_conduction_states_at_300_K_per_cm3": 2e+19, "conduction_bottom_at": "Γ", "distance_to_the_next_conduction_band_of_its_spin_eV": 0.03, "distance_to_the_conduction_bottom_of_the_other_spin_eV": 0.43, "hole_mass_mₑ": "over 50", "hole_masses_by_direction_mₑ": {"along a": "over 50", "along b": "over 50", "along c": "over 50"}, "hole_density_of_states_mass_mₑ": 36, "effective_density_of_valence_states_at_300_K_per_cm3": 5.4e+21, "valence_top_at": "zone-boundary point k = (0, 0.5, 0.5)", "distance_to_the_next_valence_band_of_its_spin_eV": 0.0, "distance_to_the_valence_top_of_the_other_spin_eV": 2.44}, "structure": {"cell": {"a": 9.98, "b": 8.929, "c": 14.092, "beta": 90.26}, "sites": [["Rb", "4e", 0.0067, 0.0557, 0.332], ["Eu", "4e", 0.2516, 0.5763, 0.4933], ["Eu", "4e", 0.4977, 0.5295, 0.1801], ["I", "4e", 0.0405, 0.1781, 0.0803], ["I", "4e", 0.2699, 0.6868, 0.7184], ["I", "4e", 0.2804, 0.1617, 0.8155], ["I", "4e", 0.2845, 0.5417, 0.9979], ["I", "4e", 0.4573, 0.1639, 0.0969]], "relaxed_in": "r²SCAN+rVV10", "starting_structure": "a calculated one from the Materials Project"}, "ground_state": {"method": "r²SCAN+rVV10", "program": "dft", "energy_above_hull_meV_per_atom": 0, "magnetic_order": "ferromagnetic", "kind_of_order_is_decided_in_this_method": false}, "notes_on_the_results": {"notes": ["The valence band comes within 0.02 eV of its top at Γ too.", "Holes, whose edge lies at the zone-boundary point k = (0, 0.5, 0.5): 300 mₑ along a, 1000 along b and 2400 along c, with a harmonic mean of 640. Their band comes within 0.02 eV of that edge at Γ, where the gap counts as direct. Their density-of-states mass, that of one band with both spins which would hold as many carriers as all their valleys do, is 35.9 mₑ. Four bands of one spin meet at the edge, to within 5 meV. The other spin's edge lies about 2.44 eV lower.", "The gap of these bands, 1.43 eV, is well under HSE06's, 3.52, so their edges may be other states than the real ones, or have other shapes.", "A check of the slopes at some points suggests that the interpolation makes the holes about 8% too heavy.", "The remaining notes are on the crystal's structure and ground state.", "The magnetic order is undecided, since the lowest states are too close to rank with confidence.", "The gap depends on the order: in r²SCAN+rVV10 and on the same k-points, another state, with opposed spins and no net moment, has a gap that is 0.05 eV wider.", "The ground state's band edges weren't searched for again with spin–orbit coupling, so its gap with that may be too wide."]}, "run_times": {"this_property": ["r²SCAN+rVV10 single point with band energies, 10 runs (32 atoms, 36 k-points, spin-polarised): from 35 s (bands at 1 k-point) to 6.1 min (bands at 160 k-points) on 16 vCPUs (AMD EPYC), summing to 37 min.", "BoltzTraP2, band interpolation and Boltzmann transport (32 atoms, 63 bands, 353 irreducible k-points): 23 s on 4 vCPUs (AMD EPYC).", "Together these used 9.9 vCPU-hours."]}}